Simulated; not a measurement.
{"formula": "BiMg2InO6", "space_group": "R3", "property": "spontaneous polarisation and its reversal", "method": {"name": "r²SCAN, by the Berry phase along a path from a relaxed non-polar structure, at 0 K", "program": "The DFT code, with our own scripts for that structure, the path, the branch and the barrier", "known_error": "In our tests on 22 ferroelectric phases, the polarisation at 0 K was typically 28% from the one measured at finite temperature and usually too high, by half or more in all five with barriers under 5 meV per atom. At worst it was 6.6 times the measured one in SrBi₂Ta₂O₉ and 3.5 times in Sn₂P₂S₆, or 1.9 and 2.3 times other published values, which we took up only after seeing those misses. No measurement tests the barrier or the field."}, "notes": ["The polarisation is the change from the reference, a non-polar structure halfway to the reversed crystal, on the one branch that the Berry phase follows over 7 points of a path from there to the crystal, which are interpolated and not relaxed. It is the charge that this route carries, and one that moves other atoms, or turns whole molecules, can give another size or the opposite sign.", "The reference was relaxed with its symmetry held, and is given with its own axes, origin and order of sites.", "The shifts of the crystal's sites run from the reference to the crystal, and are measured from the mean of the O atoms.", "The ideal field comes from the path's steepest slope of the energy against the polarisation, with the whole crystal turning over at once. Real crystals switch at far lower fields, by moving the walls between domains, if they don't break down first.", "The search went on to far references, which take a large shear, or a shift of over 1.2 Å for some atom or 0.56 Å as a root mean square.", "Of five far references that were found, DFT was given only the two that a learned potential, PET-OMat, chose after relaxing each itself. No value here is the potential's.", "References were sought only in the crystal's primitive cell. An antipolar order that needs a larger cell wasn't tried, and could lie far lower, even below the crystal.", "Where a cation has a lone pair, as Pb, Bi and Sn can, r²SCAN can greatly overstate the polar distortion, as it did in PbTiO₃ and Sn₂P₂S₆.", "The values leave out spin–orbit coupling.", "The remaining notes are on the crystal's structure and ground state.", "The gap of an oxide of Zn, Cd, In or tetravalent Sn in r²SCAN is often half the real one."], "caution": "Some of these results are doubtful; see the notes after them.", "values": {"spontaneous_polarisation_μC_per_cm2": 78.4, "switching_barrier_upper_bound_meV_per_atom": 124, "polar_well_depth_upper_bound_meV_per_atom": 64.0, "ideal_switching_field_upper_bound_MV_per_cm": 79.3, "its_components_along_the_axes_μC_per_cm2": {"c": -78.4}, "quanta_between_branches_μC_per_cm2": {"c": 195}, "shifts_along_the_polarisation_Å": {"Bi": 0.29, "Mg1": 0.18, "Mg2": 1.63, "In": 0.38, "O1": -0.14, "O2": 0.14}, "reference_band_gap_eV": 1.5, "reference_energy_above_the_crystal_meV_per_atom": 64.0, "reference_structure": {"space_group": "R-3", "cell": {"a": 5.381, "c": 14.765}, "sites": [["Bi", "3a", 0, 0, 0], ["Mg", "6c", 0, 0, 0.1998], ["In", "3b", 0, 0, 0.5], ["O", "18f", 0.0065, 0.3028, 0.092]]}}, "structure": {"cell": {"a": 5.339, "c": 14.292}, "sites": [["Bi", "3a", 0, 0, 0], ["Mg", "3a", 0, 0, 0.2075], ["Mg", "3a", 0, 0, 0.7063], ["In", "3a", 0, 0, 0.4935], ["O", "9b", 0.0332, 0.3615, 0.2709], ["O", "9b", 0.0457, 0.6826, 0.7693]], "relaxed_in": "r²SCAN", "starting_structure": "a calculated one from the Alexandria database"}, "ground_state": {"method": "r²SCAN", "program": "dft", "energy_above_hull_meV_per_atom": 0, "magnetic_order": "none"}, "notes_on_the_results": {"notes": ["Those differ slightly, which adds to the error of any difference between the runs, and can by itself fail a check.", "The path has a hump, 49% of the way from the crystal to the reference. It may be far smaller or absent on a better path, and another route could be easier. Without the hump, the barrier would be the reference's own height.", "The path has a gap at every point that was calculated.", "Another reference, in space group R32, lies 211 meV per atom above the crystal. Its unrelaxed path's barrier is 211 meV per atom. By that route the polarisation would be 116 μC/cm² along +c, since other atoms end in other places, and so more or less charge is carried across the crystal.", "A far one, in space group R32, lies 276 meV per atom above the crystal. It gives no polarisation, since it has no gap, or one under 0.15 eV, in r²SCAN (whose gaps are usually too narrow).", "A far one, in space group P-1, lies 343 meV per atom above the crystal. It gives no polarisation, since it has no gap, or one under 0.15 eV, in r²SCAN (whose gaps are usually too narrow)."]}, "run_times": {"this_property": ["r²SCAN relaxation, 4 runs (10 atoms): from 11 s (108 k-points, 7 steps) to 20 s (108 k-points, 13 steps) on 4 vCPUs (AMD EPYC), summing to 58 s.", "r²SCAN relaxation, 3 runs (10 atoms): from 8 s (7×7×7 k-mesh, 4 steps) to 15 s (378 k-points, 6 steps) on 16 vCPUs (AMD EPYC), summing to 37 s.", "r²SCAN single point, 3 runs (10 atoms): from 11 s (7×7×7 k-mesh) to 20 s (800 k-points) on 4 vCPUs (AMD EPYC), summing to 44 s.", "r²SCAN single point (10 atoms, 800 k-points): 19 s on 16 vCPUs (AMD EPYC).", "r²SCAN single point with band energies, 9 runs (10 atoms): from 7 s (98 k-points, bands at 31 k-points) to 16 s (200 k-points, bands at 94 k-points) on 4 vCPUs (AMD EPYC), summing to 91 s.", "r²SCAN single point with Berry-phase polarisation, 14 runs (10 atoms): from 7 s (6×6×6 k-mesh) to 26 s (9×9×9 k-mesh) on 4 vCPUs (AMD EPYC), summing to 3.9 min.", "The learned potential PET-OMat, screening of polarisation-switching paths (10 atoms, 5 paths): 20 s on 4 vCPUs (AMD EPYC).", "r²SCAN single point with Berry-phase polarisation (10 atoms, 9×9×9 k-mesh): 42 s on 4 vCPUs (AMD EPYC).", "r²SCAN single point with Berry-phase polarisation, 2 runs (10 atoms, 9×9×9 k-mesh): 21 s each on 16 vCPUs (AMD EPYC).", "r²SCAN single point with Berry-phase polarisation, stopped by an error, 2 runs (10 atoms, 9×9×9 k-mesh): 14 to 19 s each on 16 vCPUs (AMD EPYC).", "Together these used 67 vCPU-minutes."]}}